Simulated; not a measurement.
{"formula": "Ce6Si4S17", "space_group": "P-1", "property": "a calculation that gave no result", "of": "relaxed structure and ground state", "method": {"name": "r²SCANh", "program": "dft", "in_general": "The crystal is relaxed with density functional theory in a plane-wave PAW code, using r²SCANh, a hybrid of r²SCAN with a tenth of exact exchange, with spin. DFT starts from a learned potential's guess (PET-MAD or PET-OMat) where that lies near the starting structure, and from the starting structure too where the guess goes far. A few collinear magnetic orders are tried wherever a moment survives, and the relaxation keeps the starting symmetry unless such an order lowers it. All this is at 0 K, for perfectly ordered crystals, without zero-point energy, spin–orbit coupling, a Hubbard U or long-range dispersion forces. Here r²SCAN relaxes each crystal first and searches its magnetic orders. r²SCANh then relaxes it again on a coarser k-mesh, and its energy is corrected to the usual mesh by the change that r²SCAN shows between the two. That leaves an error of about 2 meV per atom in an insulator, and up to 20 in a metal. Where both functionals give a crystal no moments and a gap of over 0.15 eV, and r²SCAN shows that the coarser mesh displaces its structure, that is corrected in the same way."}, "notes": ["Its times may leave out other runs that it had begun."], "structure": {"relaxed_in": null, "starting_structure": "a measured one from the Crystallography Open Database", "before_relaxation": {"space_group": "P-1", "cell": {"a": 8.958, "b": 10.002, "c": 14.265, "alpha": 82.19, "beta": 86.89, "gamma": 89.51}, "sites": [["Ce", "2i", 0.0225, 0.2687, 0.4591], ["Ce", "2i", 0.0816, 0.5789, 0.1666], ["Ce", "2i", 0.1061, 0.8846, 0.8183], ["Ce", "2i", 0.3303, 0.9135, 0.3421], ["Ce", "2i", 0.372, 0.569, 0.6733], ["Ce", "2i", 0.4467, 0.2395, 0.0006], ["Si", "2i", 0.2311, 0.9382, 0.0987], ["Si", "2i", 0.25, 0, 0.5846], ["Si", "2i", 0.2513, 0.559, 0.9227], ["Si", "2i", 0.2735, 0.5567, 0.3949], ["S", "2i", 0.0097, 0.8719, 0.1133], ["S", "2i", 0.0137, 0.9964, 0.6229], ["S", "2i", 0.0422, 0.6473, 0.9524], ["S", "2i", 0.0718, 0.6453, 0.721], ["S", "2i", 0.1059, 0.7, 0.346], ["S", "2i", 0.1841, 0.4821, 0.5327], ["S", "2i", 0.2477, 0.1134, 0.1681], ["S", "2i", 0.2585, 0.3851, 0.8502], ["S", "2i", 0.2946, 0.8095, 0.5402], ["S", "2i", 0.2972, 0.4107, 0.3047], ["S", "2i", 0.3117, 0.1351, 0.4627], ["S", "2i", 0.3215, 0.9808, 0.9572], ["S", "2i", 0.3407, 0.5015, 0.0567], ["S", "2i", 0.3555, 0.0297, 0.7074], ["S", "2i", 0.3674, 0.7844, 0.1666], ["S", "2i", 0.3855, 0.7114, 0.8395], ["S", "2i", 0.4818, 0.652, 0.3981]]}}, "notes_on_the_results": {"notes": ["The electrons did not reach self-consistency."]}, "run_times": {"this_calculation": ["The learned potential PET-MAD, first guess at the structure, which DFT may not use (54 atoms): 14 s on 4 vCPUs (Intel Xeon).", "r²SCAN single point, 92 runs (54 atoms): from 20 min to 2.4 h (both of those: 12 k-points, spin-polarised, light settings) on 16 vCPUs, summing to 73 h.", "r²SCAN single point, 4 runs (54 atoms, 32 k-points, spin-polarised): 44 min to 2.2 h each on 32 vCPUs, summing to 4.6 h.", "r²SCAN relaxation, with its SCF unconverged (54 atoms, 18 k-points, spin-polarised): 8.0 min on 16 vCPUs (AMD EPYC).", "r²SCAN relaxation (54 atoms, 18 k-points, spin-polarised, 9 steps): 2.2 h on 32 vCPUs (Intel Xeon).", "r²SCAN single point, with its SCF unconverged, 9 runs (54 atoms): from 7.1 min (12 k-points, spin-polarised, light settings) to 63 min (12 k-points, light settings) on 16 vCPUs, summing to 3.8 h.", "r²SCANh single point, with its SCF unconverged, 8 runs (54 atoms, 4 k-points, spin-polarised): 4.4 to 20 min each on 32 vCPUs, summing to 85 min.", "PBEsol+U single point, with its SCF unconverged, 5 runs (54 atoms, 4 k-points, spin-polarised): 8.3 to 49 min each on 16 vCPUs, summing to 2.4 h.", "PBEsol+U single point, 2 runs (54 atoms, 4 k-points, spin-polarised): 97 s to 41 min each on 16 vCPUs (Intel Xeon).", "PBEsol+U search for the lowest filling of the orbitals (54 atoms, 4 k-points, spin-polarised, light settings): 27 min on 16 vCPUs (Intel Xeon).", "Together these used 1548 vCPU-hours."]}}